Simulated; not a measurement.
{"formula": "Ca6Pd5Au", "space_group": "Immm", "property": "orbital make-up of the electronic states", "method": {"name": "r²SCAN, with Löwdin's projections of the states", "program": "our DFT code", "known_error": "In our tests on 61 crystals, our DFT code and VASP agreed within 0.05 eV on a centre and 1 point on a share nine times in ten, but another choice of orbitals often changes a share by 10 to 60% of itself, and typically moves a centre by 0.1 eV, or by 0.3 for an early metal's d and 0.7 for a metal's p."}, "notes": ["Our DFT code projects the states on free atoms' orbitals, made orthogonal by Löwdin's method, and our own script averages over energy, so counts and shares are approximate.", "A shell's centre is the mean energy of the middle 80% of its filled states, over all its element's atoms, and its marks are the means around their 10% and 90% points. Its count includes its share of the bonds, so a formally empty shell has one too.", "Energies are from the Fermi level, and states are counted down to −12 eV. A shell may have gaps between its marks, so its centre is a mean and needn't be a level. Weight in a distant band can pull a mark far out, and the centre too.", "Densities of states are of both spins, and are converged to about 5%, except beside narrow peaks and in dips. Those at the Fermi level are averaged over about 0.1 eV, so beside a steep edge they take in its tail.", "The empty d shell of Ca is projected on for the shares, and not for the counts.", "The d shell of Ca is wide enough to take in part of the neighbours' states, so its weight at the Fermi level can be too high.", "These states are calculated without spin–orbit coupling, which would split Au 5d."], "caution": "Some of these results are doubtful; see the notes after them.", "values": {"filled_shells": {"Pd 4d": {"electrons_per_atom": 9.7, "centre_eV": -2.67, "lower_mark_eV": -3.3, "upper_mark_eV": -2.0}, "Au 5d": {"electrons_per_atom": 9.8, "centre_eV": -4.82, "lower_mark_eV": -4.9, "upper_mark_eV": -4.4}}, "states_at_the_fermi_level_per_eV_per_atom": 0.25, "mean_states_per_eV_per_atom_in_ranges_from_the_fermi_level": {"−1.5 to 0 eV": 0.35, "−0.3 to 0 eV": 0.29, "0 to 0.3 eV": 0.25, "0 to 1.5 eV": 0.48}, "shares_at_the_fermi_level_percent": {"Ca 3d": 41, "Pd 4d": 14, "Au 5d": 1, "the rest": 44}, "states_at_the_fermi_level_per_eV_per_atom_of_its_element": {"Ca 3d": 0.2, "Pd 4d": 0.084, "Au 5d": 0.035}}, "structure": {"cell": {"a": 4.968, "b": 7.077, "c": 14.9}, "sites": [["Ca", "4g", 0, 0.2459, 0], ["Ca", "8l", 0, 0.252, 0.3313], ["Pd", "2b", 0, 0.5, 0.5], ["Pd", "4i", 0, 0, 0.1662], ["Pd", "4j", 0.5, 0, 0.3334], ["Au", "2c", 0.5, 0.5, 0]], "relaxed_in": "r²SCAN", "starting_structure": "a calculated one from the Alexandria database"}, "ground_state": {"method": "r²SCAN", "program": "our DFT code", "energy_above_hull_meV_per_atom": 14, "magnetic_order": "none"}, "notes_on_the_results": {"notes": ["Within 1.5 eV of the Fermi level the density of states, per eV and atom and averaged over about 0.1 eV, is highest (0.60) at +1.25 eV. Within 1.5 eV of the Fermi level it is lowest (0.24) at +0.15 eV.", "The rest of the states lies in shells that aren't named, such as most elements' outer s, or in no orbital, as between the atoms. At the Fermi level it is so large that the named shells are a poor description. Most metals' empty p shells aren't projected on, so their neighbours' counts and shares take in part of that weight."]}, "run_times": {"this_property": ["Our DFT code, r²SCAN single point with density of states, 2 runs (12 atoms, 8×8×8 k-mesh, 14×14×14 k-mesh for the density of states): 70 to 81 s each on 16 vCPUs (AMD EPYC).", "Of these, the runs added for the analysis of the shells (methods run: r²SCAN) used 19 vCPU-minutes.", "Of these, the runs added for the analysis of the Fermi level (methods run: r²SCAN) used 22 vCPU-minutes.", "A calculation may also rest on runs that weren't added for it."]}}